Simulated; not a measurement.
{"formula": "LiGeBO4", "space_group": "I-4", "property": "point defect", "of": {"defect": "interstitial H"}, "method": {"name": "HSE06 supercell at one k-point, with the atoms held where r²SCAN left them after a search in PBEsol, and corrected for its size", "program": "VASP 6.6.1, with our DFT code for the band gap and the permittivities, and pydefect 0.10.1 for the correction", "known_error": "Hydrogen's levels were 0.09 eV from measured ones on average in eight semiconductors, though in wide gaps it came out deep where a shallow state is also seen."}, "notes": ["Charges from +1 to −1 were calculated, in a supercell of 91 atoms whose images lie 10.1 Å apart. There, at one mean-value k-point, away from Γ, VASP relaxed nine defect structures with PBEsol, and then, with r²SCAN, the best at each charge that the defect held. A relaxation stops, often at its first step in the second functional, once it is predicted to gain under 4 meV more in the first or 8 meV in the second, and that gain is counted. One that runs out of steps may have up to 50 meV left. The size correction (after Kumagai and Oba) uses a static permittivity of 6.0 to 6.9 by axis.", "Only its likeliest places were calculated, so a lower one may have been missed. Only the nearest neighbours are listed, so longer bonds may be left out.", "The remaining notes are on the crystal's structure and ground state.", "The gap in r²SCAN is typically 20 to 30% too narrow, by our tests."], "caution": "Some of these results are doubtful; see the notes after them.", "structure": {"cell": {"a": 4.496, "c": 6.909}, "sites": [["Li", "2a", 0, 0, 0], ["Ge", "2b", 0, 0, 0.5], ["B", "2c", 0, 0.5, 0.25], ["O", "8g", 0.1706, 0.287, 0.3679]], "relaxed_in": "r²SCAN", "starting_structure": "a measured one from the Crystallography Open Database"}, "values": {"host_band_gap_eV": 6.79, "stable_charges": [1, -1], "transition_levels": [{"charges": "+1/-1", "above_valence_band_eV": 4.8, "below_conduction_band_eV": 1.99}]}, "ground_state": {"method": "r²SCAN", "program": "our DFT code", "energy_above_hull_meV_per_atom": 0, "magnetic_order": "none"}, "notes_on_the_results": {"notes": ["VASP then ran HSE06 on three of the defect's structures and on the perfect cell, with the atoms held. Those are the states that were stable in r²SCAN or might become so, and the hybrid hasn't tested any other charge. The valence-band top is the perfect cell's highest level, moved by r²SCAN's step from its k-point to the true top, and the gap of 6.8 eV is HSE06's by our DFT code.", "As the Fermi level rises through the gap, the defect's charge goes from +1 to −1. (+1/−1) lies 4.80 eV above the valence-band top and 1.99 eV below the conduction-band bottom. It takes more than one electron at once (negative U), and there the charge 0 lies 0.52 eV higher.", "Counting from the valence-band top, the study from r²SCAN's energies, in the same gap, has (+1/−1) at 4.72 eV.", "At a charge of +1, it has 1 O at 1.00 Å. At a charge of −1, it has 1 Ge at 1.54 Å.", "HSE06 often makes so wide a gap too narrow, by a few tenths of an eV or, in the widest, by over 2 eV, so levels may lie further from one edge or both than is given, and one just inside the true gap may be missed."]}, "run_times": {"this_property": ["Our DFT code, r²SCAN single point (7 atoms, 5×5×5 k-mesh): 3 s on 4 vCPUs (AMD EPYC 9R45).", "Our DFT code, HSE06 single point with band energies (7 atoms, 75 k-points, bands at 3 k-points): 15 s on 16 vCPUs (AMD EPYC).", "Our DFT code, r²SCAN single point with band energies (7 atoms, 245 k-points, bands at 4 k-points): 6 s on 4 vCPUs (AMD EPYC).", "Our DFT code, r²SCAN DFPT Γ-point phonons, permittivity and Born charges with their ground state (7 atoms, 5×5×5 k-mesh, further k-points of its own for the field's response): 13 s on 4 vCPUs (AMD EPYC 9R45).", "pydefect, finite-size charge corrections, 11 runs: 2 to 3 s each on 4 vCPUs (Intel Xeon), summing to 24 s.", "Its runs, timed or not, include those on the perfect crystal, and the semilocal search for the defect's structures."]}}